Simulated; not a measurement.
{"formula": "TiTa2Ru5B2", "space_group": "P4/mbm", "property": "optical response and colour of a metal", "method": {"name": "r²SCAN", "program": "dft", "known_error": "In our tests on 21 metals, its reflectance near 633 nm missed the measured one by 4 percentage points in the median, but by 19 to 28 in copper, TiN and AuAl₂, and in an earlier test by 38 in VN."}, "notes": ["The spectrum is that of independent particles, without local fields or spin–orbit coupling. The free electrons' damping isn't calculated, but taken as 0.1 eV. The transitions between bands are smeared by 0.1 eV, and their lifetimes, which would smooth peaks and dips, are left out.", "A reflectance is a flat surface's at normal incidence, and the colour is that of its mirror reflection in daylight. They and ε are means over polarisations. The film is free-standing and has that mean ε, and the sunlight is AM1.5G. The sphere is far smaller than the wavelength, and a value for a range is a mean over photon energy.", "The lowest plasmon is taken as the first energy at which ε₁ rises through zero with an ε₂ under 2, or under 5 if that zero is sharp. The strongest peak of energy loss can lie far higher. Over 8 eV ε₁ often grazes zero, so the plasmon can be many eV wide, and another zero could have counted. Its energy hasn't been tested against measurement."], "structure": {"cell": {"a": 9.274, "c": 3.002}, "sites": [["Ti", "2a", 0, 0, 0], ["Ta", "4g", 0.1769, 0.6769, 0], ["Ru", "2c", 0, 0.5, 0.5], ["Ru", "8j", 0.0708, 0.2159, 0.5], ["B", "4g", 0.3763, 0.8763, 0]], "relaxed_in": "r²SCAN", "starting_structure": "a calculated one from the Alexandria database"}, "values": {"unscreened_plasma_energy_of_free_electrons_eV": 2.56, "least_unscreened_plasma_energy_over_polarisations_eV": 1.49, "polarisation_of_plasmon_and_onset": "along c", "lowest_plasmon_eV": 15.11, "interband_onset_eV": null, "reflectance_percent": {"450 nm": 58, "550 nm": 57, "633 nm": 55, "650 nm": 55}, "permittivity_at_633_nm": {"ε1": 29, "ε2": 28}, "interband_ε2": {"0.5 eV": 38, "0.75 eV": 14, "1 eV": 6.7, "1.25 eV": 10, "1.5 eV": 16, "2 eV": 29, "3 eV": 31, "5 eV": 16}, "colour_CIELAB": {"L*": 80, "a*": -1, "b*": -1, "C*": 2}, "sunlight_absorbed_by_an_opaque_piece_percent": 47, "daylight_through_a_10_nm_film_percent": 12, "width_of_hyperbolic_range_eV": 0.0, "absorption_of_a_small_sphere_in_water_um2_per_um3": {"400 to 700 nm": 5.7, "700 to 1350 nm": 1.6}, "mean_interband_ε2_from_800_to_2500_nm": 15}, "ground_state": {"method": "r²SCAN", "program": "dft", "energy_above_hull_meV_per_atom": 0, "magnetic_order": "none"}, "notes_on_the_results": {"notes": ["The free electrons' plasma energy is 2.56 eV (1.5 across c and 3.9 along c). The plasmon is given for light polarised along c, where the crystal conducts best. That polarisation's ε₁ first rises through zero at 0.66 eV, but with an ε₂ of 11 that is too damped to count as a plasmon. The lowest zero that is sharp, or has little loss, is the plasmon at 15.11 eV.", "Up to 8 eV, the mean ε₂ of the transitions between bands has local peaks of 36 at 0.4 eV and 34 at 2.7 eV. For light polarised along c, the ε₂ of the transitions between bands is already over 1 at 0.3 eV, the lowest energy that is looked at, so no onset is given. A clear window, in which it stays under 1 just above the plasmon, is looked for only where the plasmon lies under 5 eV.", "At 633 nm, depending on the polarisation, it reflects 53% across c and 60% along c, a contrast of 6 points by the unrounded values.", "Between 0.5 and 5 eV, a small sphere of it in water absorbs with its most prominent peak at 0.72 eV, where its cross-section for each volume is 3.7 μm² per μm³ and ε is 5.1 + 9.2i for the polarisation that absorbs most. By 5 eV that cross-section has risen further, to 34. The sphere's plasmon needs ε₁ near −3.5 and a small ε₂.", "From 0.3 eV, the lowest energy that is looked at, to 0.62 eV, ε₁ is negative for one polarisation and positive for another. But to count as hyperbolic it has to be larger in size than ε₂ in both, and no such range is 0.05 eV wide. Within that stretch it comes nearest at 0.30 eV, where ε is 42 + 57i across c and −119 + 53i along c."]}, "run_times": {"this_property": ["r²SCAN single point with independent-particle optics (20 atoms, 224 k-points, 112-point k-mesh for the optics, 289 bands, k·p interpolation between the k-points): 5.0 min on 4 vCPUs (Intel Xeon)."]}}